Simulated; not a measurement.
{"formula": "ZnSiF6", "space_group": "R-3", "property": "shifts of the vibrations at Γ with pressure", "method": {"name": "harmonic modes at Γ, from force constants by perturbation theory in r²SCAN, in cells with 2% less and more volume, with the shape and atoms relaxed", "program": "The DFT code, with our own scripts for the modes and their slopes", "known_error": "In our tests on 14 insulators without moments, half of 62 measured slopes, all under 10 cm⁻¹ per GPa, were met within 0.4, and nine in ten within 1.1."}, "notes": ["A Grüneisen parameter is −d ln ν/d ln V, and a slope is that times the frequency over the bulk modulus, both at zero pressure and 0 K.", "In our tests, two codes' Grüneisen parameters differed by up to 0.15 for lines above 170 cm⁻¹, and mostly by up to 0.4 for those from 90 to 150, and none under 90 was compared. For a line near 90 cm⁻¹ that pressure softens fast, they were −5.9 and −4.4.", "Polar modes are taken at their transverse frequencies.", "The remaining notes are on the crystal's structure and ground state.", "The gap of a halide in r²SCAN is typically 25 to 35% too narrow, by our tests."], "structure": {"cell": {"a": 4.873, "c": 12.89}, "sites": [["Zn", "3a", 0, 0, 0], ["Si", "3b", 0, 0, 0.5], ["F", "18f", 0.0342, 0.4015, 0.2424]], "relaxed_in": "r²SCAN", "starting_structure": "a calculated one, made by putting other elements into a structure from the Materials Project or the Crystallography Open Database and relaxing it with the learned potential PET-OMat"}, "values": {"highest_mode_slope_cm-1_per_GPa": 1.0, "highest_mode_gruneisen_parameter": 0.05, "least_gruneisen_parameter_of_modes_from_50_cm-1": 0.05, "modes": [{"frequency_cm-1": 131, "symmetry": "Eg", "allowed_in": "Raman", "gruneisen_parameter": 3.8, "slope_cm-1_per_GPa": 14.2, "kinetic_energy_and_motion": "F 100%; turns SiF₆ groups"}, {"frequency_cm-1": 185, "symmetry": "Au", "allowed_in": "infrared", "gruneisen_parameter": 0.29, "slope_cm-1_per_GPa": 1.5, "kinetic_energy_and_motion": "Zn 56%, F 43%"}, {"frequency_cm-1": 193, "symmetry": "Eu", "allowed_in": "infrared", "gruneisen_parameter": 0.06, "slope_cm-1_per_GPa": 0.4, "kinetic_energy_and_motion": "Zn 57%, F 41%"}, {"frequency_cm-1": 202, "symmetry": "Ag", "allowed_in": "Raman", "gruneisen_parameter": 2.82, "slope_cm-1_per_GPa": 16.5, "kinetic_energy_and_motion": "F 100%; turns SiF₆ groups"}, {"frequency_cm-1": 266, "symmetry": "Eu", "allowed_in": "infrared", "gruneisen_parameter": 0.59, "slope_cm-1_per_GPa": 4.5, "kinetic_energy_and_motion": "F 91%; bends SiF₆ groups"}, {"frequency_cm-1": 315, "symmetry": "Au", "allowed_in": "infrared", "gruneisen_parameter": 1.23, "slope_cm-1_per_GPa": 11.1, "kinetic_energy_and_motion": "F 93%; bends SiF₆ groups"}, {"frequency_cm-1": 394, "symmetry": "Ag", "allowed_in": "Raman", "gruneisen_parameter": 0.56, "slope_cm-1_per_GPa": 6.3, "kinetic_energy_and_motion": "F 100%; bends SiF₆ groups"}, {"frequency_cm-1": 407, "symmetry": "Eg", "allowed_in": "Raman", "gruneisen_parameter": 0.45, "slope_cm-1_per_GPa": 5.3, "kinetic_energy_and_motion": "F 100%; bends SiF₆ groups"}, {"frequency_cm-1": 468, "symmetry": "Eg", "allowed_in": "Raman", "gruneisen_parameter": 0.44, "slope_cm-1_per_GPa": 5.9, "kinetic_energy_and_motion": "F 100%; stretches Si–F antisymmetrically"}, {"frequency_cm-1": 479, "symmetry": "Au", "allowed_in": "infrared", "gruneisen_parameter": 0.09, "slope_cm-1_per_GPa": 1.2, "kinetic_energy_and_motion": "F 64%, Si 30%; bends SiF₆ groups"}, {"frequency_cm-1": 497, "symmetry": "Eu", "allowed_in": "infrared", "gruneisen_parameter": 0.18, "slope_cm-1_per_GPa": 2.5, "kinetic_energy_and_motion": "F 65%, Si 31%; bends SiF₆ groups"}, {"frequency_cm-1": 701, "symmetry": "Eu", "allowed_in": "infrared", "gruneisen_parameter": 0.19, "slope_cm-1_per_GPa": 3.8, "kinetic_energy_and_motion": "Si 51%, F 49%; stretches Si–F antisymmetrically"}, {"frequency_cm-1": 707, "symmetry": "Au", "allowed_in": "infrared", "gruneisen_parameter": 0.31, "slope_cm-1_per_GPa": 6.3, "kinetic_energy_and_motion": "Si 55%, F 45%; stretches Si–F antisymmetrically"}, {"frequency_cm-1": 708, "symmetry": "Ag", "allowed_in": "Raman", "gruneisen_parameter": 0.05, "slope_cm-1_per_GPa": 1.0, "kinetic_energy_and_motion": "F 100%; stretches Si–F symmetrically"}], "bulk_modulus_GPa": 35, "percent_change_of_axes_for_1_percent_of_volume": {"a": 0.51, "c": -0.01}}, "ground_state": {"method": "r²SCAN", "program": "dft", "energy_above_hull_meV_per_atom": 0, "magnetic_order": "none"}, "notes_on_the_results": {"notes": ["A separate calculation of its harmonic spectrum, by frozen waves, found no imaginary mode at its own wavevectors."]}, "run_times": {"this_property": ["r²SCAN relaxation in a fixed cell, 5 runs (8 atoms, 432 k-points): from 6 s (4 steps) to 11 s (3 steps) on 16 vCPUs (AMD EPYC), summing to 39 s.", "r²SCAN DFPT Γ-point phonons with their ground state, 3 runs (8 atoms, 100 k-points): 7 to 8 s each on 16 vCPUs (Intel Xeon), summing to 23 s.", "Together these used 17 vCPU-minutes."]}}